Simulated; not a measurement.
{"material": "amorphous MgO on InGaSb₂", "family": "amorphous insulators on silicon, germanium and other cubic channels", "design": {"channel": "InGaSb2", "host": "Mg", "guest": null, "share": 0.5, "nitrogen": 0}, "what": "one periodic stack of amorphous MgO and InGaSb₂(001), with two interfaces", "formula": "Ga24In24Mg107O119Sb40", "method": "A stack is periodic, with two abrupt interfaces on InGaSb₂(001), and has no native oxide, interlayer, hydrogen or fixed charge. Both of the channel's faces end in Ga and In. The insulator has just enough extra anions to take the electrons of the faces' cut bonds. The channel is an unstrained, ordered cell of eight atoms, and not a random alloy. The insulator was melted and quenched between the faces by the learned potential PET-MAD, with every mass set to 25 u, under restraints that keep the channel whole, its back bonds free of anions, the anions apart and the film unpolarised. Then r²SCAN relaxed it for up to about eight steps at one k-point, with the channel's inner planes held, and lined up the two sides by the potentials at their atoms. The insulator's edges are medians over 6 cells of the glass alone, which PET-MAD quenched and r²SCAN relaxed. They are from PBE0 with 1/ε∞ of exact exchange, in one snapshot of PET-MAD's zero-point and 300 K vibrations. The channel's edges are HSE06's at r²SCAN's lattice, with the valence edge raised as spin–orbit coupling raises r²SCAN's. The code is our DFT code, but for the channel's lattice and spin–orbit shift and the glass's ε∞, which are VASP's.", "check_against_measurements": {"summary": "This method failed its check, against internal photoemission from one group on 12 channels and photoemission from seven groups on silicon. Between channels, a change in the insulator's conduction edge over the channel's valence edge was 0.68 eV off (root mean square), where 0.5 was allowed and predicting no change gives 0.70. A change of insulator was 0.69 eV off for electrons, against 0.64, and 0.87 for holes, against 0.92. Without silica, both were about twice as far off as predicting no change. Against internal photoemission, the conduction edges of insulators other than silica lay 0.5 eV too low on silicon, on average, and 0.5 eV too high on germanium. Barriers for holes were 0.7 eV too high on average, and Al₂O₃'s and HfO₂'s on silicon 0.9 to 2.3 eV too high. Nine of the alloy channels weren't compared, SiGe among them. The channel's gap, which the barrier for electrons subtracts, is unchecked, as are the density, the permittivity and the bonds.", "properties": {}}, "caveats": ["The potential feels no long-range field, and it sets where the ions near the interface end up, and so the interface's dipole. Melting eight pairs again in r²SCAN moved their mean barriers by up to 0.7 eV, and the standard errors leave that out.", "A stack has a gap if r²SCAN gives it over 0.3 eV at its one k-point. The others are averaged in, and the mean is unsound if they are the majority.", "By our own rule, a cell is partly crystallised if its cations' strongest Bragg peak is over half a perfect crystal's. Glassy ones have 0.15 to 0.4 of it, and some lie between.", "The hybrid's gaps of these glasses can miss those of real films by about 2 eV either way. Silica's is 9.9 eV against a measured 8.9 (Afanas'ev and Stesmans, 2000)."], "caution": "Some of these results are doubtful; see the notes after them.", "this_stack": {"electron_barrier_ev": 2.143, "hole_barrier_ev": 3.397, "r2scan_gap_at_one_k_point_ev": 0.909}, "mean_of_all_stacks": {"electron_barrier_ev": 2.427, "hole_barrier_ev": 3.113, "percent_with_a_gap": 90.0}, "partly_crystallised": false, "strongest_bragg_peak_of_the_cations": 0.166, "mean_atom_of_the_channel_faces": {"bonds_to_insulator_anions": 2.25, "bonds_to_insulator_cations": 0.75, "bonds_along_the_face": 0.0, "share_with_under_four_bonds": 0.0}, "largest_force_left_ev_angstrom": 0.042, "quench_ps": 14.7, "structure_from_learned_potential": {"lattice_angstrom": [[12.697, 0.0, 0.0], [0.0, 12.697, 0.0], [0.0, 0.0, 34.847]], "sites_fractional": [["Ga", 0.9931, 0.951, 0.4645], ["In", 0.2765, 0.3097, 0.4731], ["Ga", 0.0297, 0.5621, 0.4401], ["In", 0.2601, 0.7406, 0.4646], ["Ga", 0.521, 0.0495, 0.4489], ["In", 0.738, 0.2461, 0.4442], ["Ga", 0.5056, 0.4886, 0.4526], ["In", 0.7563, 0.7937, 0.4735], ["Sb", 0.1251, 0.3813, 0.4126], ["Sb", 0.3727, 0.1564, 0.4125], ["Sb", 0.1261, 0.866, 0.413], ["Sb", 0.3931, 0.6328, 0.4121], ["Sb", 0.6157, 0.3806, 0.4019], ["Sb", 0.9042, 0.121, 0.4162], ["Sb", 0.622, 0.8841, 0.4139], ["Sb", 0.8716, 0.6636, 0.4096], ["Ga", 0.0059, 0.2508, 0.3658], ["In", 0.253, 0.0082, 0.3678], ["Ga", 0.0054, 0.7591, 0.3632], ["In", 0.258, 0.507, 0.3654], ["Ga", 0.4963, 0.2487, 0.3622], ["In", 0.7588, 0.0063, 0.3672], ["Ga", 0.5078, 0.7566, 0.3656], ["In", 0.7612, 0.5132, 0.3644], ["Sb", 0.1164, 0.125, 0.3188], ["Sb", 0.3836, 0.375, 0.3188], ["Sb", 0.1164, 0.625, 0.3188], ["Sb", 0.3836, 0.875, 0.3188], ["Sb", 0.6164, 0.125, 0.3188], ["Sb", 0.8836, 0.375, 0.3188], ["Sb", 0.6164, 0.625, 0.3188], ["Sb", 0.8836, 0.875, 0.3188], ["Ga", 0.0, 0.0, 0.2733], ["In", 0.25, 0.25, 0.2733], ["Ga", 0.0, 0.5, 0.2733], ["In", 0.25, 0.75, 0.2733], ["Ga", 0.5, 0.0, 0.2733], ["In", 0.75, 0.25, 0.2733], ["Ga", 0.5, 0.5, 0.2733], ["In", 0.75, 0.75, 0.2733], ["Sb", 0.1164, 0.375, 0.2277], ["Sb", 0.3836, 0.125, 0.2277], ["Sb", 0.1164, 0.875, 0.2277], ["Sb", 0.3836, 0.625, 0.2277], ["Sb", 0.6164, 0.375, 0.2277], ["Sb", 0.8836, 0.125, 0.2277], ["Sb", 0.6164, 0.875, 0.2277], ["Sb", 0.8836, 0.625, 0.2277], ["Ga", 0.0, 0.25, 0.1822], ["In", 0.25, 0.0, 0.1822], ["Ga", 0.0, 0.75, 0.1822], ["In", 0.25, 0.5, 0.1822], ["Ga", 0.5, 0.25, 0.1822], ["In", 0.75, 0.0, 0.1822], ["Ga", 0.5, 0.75, 0.1822], ["In", 0.75, 0.5, 0.1822], ["Sb", 0.1164, 0.125, 0.1366], ["Sb", 0.3836, 0.375, 0.1366], ["Sb", 0.1164, 0.625, 0.1366], ["Sb", 0.3836, 0.875, 0.1366], ["Sb", 0.6164, 0.125, 0.1366], ["Sb", 0.8836, 0.375, 0.1366], ["Sb", 0.6164, 0.625, 0.1366], ["Sb", 0.8836, 0.875, 0.1366], ["Ga", 0.0036, 0.999, 0.093], ["In", 0.2554, 0.2411, 0.0884], ["Ga", 0.0074, 0.4934, 0.0925], ["In", 0.2643, 0.7378, 0.0904], ["Ga", 0.4882, 0.0102, 0.0884], ["In", 0.7529, 0.2461, 0.0917], ["Ga", 0.4948, 0.5056, 0.0912], ["In", 0.7447, 0.7576, 0.0918], ["Sb", 0.128, 0.3772, 0.0449], ["Sb", 0.3724, 0.1197, 0.0328], ["Sb", 0.1219, 0.8694, 0.0525], ["Sb", 0.3996, 0.6272, 0.0384], ["Sb", 0.6048, 0.3697, 0.0495], ["Sb", 0.9035, 0.137, 0.0463], ["Sb", 0.6178, 0.8897, 0.0447], ["Sb", 0.8814, 0.6205, 0.0542], ["Ga", 0.9812, 0.2879, 0.9983], ["In", 0.2224, 0.9672, 0.9908], ["Ga", 0.0078, 0.7374, 0.0122], ["In", 0.2552, 0.4967, 0.9923], ["Ga", 0.4719, 0.2939, 0.9959], ["In", 0.7366, 0.0495, 0.0088], ["Ga", 0.561, 0.737, 0.9964], ["In", 0.7569, 0.4862, 0.0109], ["Mg", 0.6735, 0.2752, 0.9395], ["Mg", 0.9572, 0.3156, 0.7784], ["O", 0.2111, 0.2409, 0.8304], ["O", 0.9676, 0.4929, 0.4832], ["Mg", 0.5304, 0.8233, 0.6125], ["Mg", 0.2833, 0.5899, 0.8773], ["Mg", 0.354, 0.958, 0.6096], ["O", 0.8046, 0.3457, 0.4877], ["O", 0.5945, 0.7843, 0.8603], ["O", 0.9252, 0.2063, 0.6634], ["Mg", 0.35, 0.7822, 0.5439], ["O", 0.7261, 0.1375, 0.9608], ["Mg", 0.9617, 0.2666, 0.5729], ["O", 0.4494, 0.6098, 0.7483], ["Mg", 0.2774, 0.9598, 0.8262], ["O", 0.2883, 0.8613, 0.6519], ["Mg", 0.4779, 0.8478, 0.8336], ["O", 0.5589, 0.8385, 0.7834], ["Mg", 0.258, 0.7401, 0.8179], ["O", 0.0565, 0.1447, 0.5816], ["Mg", 0.1929, 0.3746, 0.9119], ["Mg", 0.7585, 0.5167, 0.7873], ["O", 0.3055, 0.344, 0.6576], ["Mg", 0.5296, 0.4838, 0.732], ["O", 0.3579, 0.7441, 0.8729], ["Mg", 0.7075, 0.7674, 0.5602], ["Mg", 0.4778, 0.1779, 0.8228], ["O", 0.8002, 0.6753, 0.5158], ["O", 0.7345, 0.6103, 0.8301], ["O", 0.1242, 0.9123, 0.72], ["O", 0.6819, 0.8535, 0.6072], ["Mg", 0.0531, 0.0191, 0.7642], ["O", 0.9367, 0.7963, 0.9719], ["Mg", 0.8892, 0.7329, 0.7226], ["Mg", 0.0588, 0.5359, 0.8982], ["O", 0.6079, 0.6533, 0.5675], ["O", 0.3784, 0.956, 0.7301], ["Mg", 0.315, 0.0307, 0.5147], ["Mg", 0.772, 0.7717, 0.6412], ["O", 0.055, 0.3769, 0.5932], ["O", 0.5121, 0.7802, 0.7063], ["Mg", 0.8515, 0.6047, 0.876], ["Mg", 0.3039, 0.5708, 0.7648], ["Mg", 0.1894, 0.9687, 0.6678], ["Mg", 0.133, 0.5686, 0.674], ["Mg", 0.797, 0.7544, 0.9516], ["Mg", 0.6219, 0.8596, 0.7325], ["Mg", 0.858, 0.3937, 0.9344], ["O", 0.8217, 0.0609, 0.8768], ["O", 0.5893, 0.529, 0.4941], ["Mg", 0.0666, 0.269, 0.8493], ["Mg", 0.7223, 0.0026, 0.5988], ["Mg", 0.7151, 0.654, 0.7314], ["Mg", 0.2114, 0.3396, 0.7119], ["O", 0.4978, 0.2745, 0.6183], ["Mg", 0.3812, 0.2054, 0.6507], ["O", 0.8977, 0.367, 0.7269], ["O", 0.9124, 0.8101, 0.6666], ["Mg", 0.0963, 0.1354, 0.5239], ["O", 0.9798, 0.2489, 0.9466], ["O", 0.6827, 0.5084, 0.7319], ["O", 0.9064, 0.0151, 0.7319], ["O", 0.4683, 0.0379, 0.5005], ["O", 0.4569, 0.6945, 0.63], ["O", 0.779, 0.6583, 0.6805], ["O", 0.1001, 0.4138, 0.8682], ["Mg", 0.1947, 0.6864, 0.9485], ["O", 0.3982, 0.1952, 0.8727], ["Mg", 0.2062, 0.1275, 0.5967], ["O", 0.0567, 0.9938, 0.511], ["Mg", 0.5792, 0.1486, 0.5173], ["Mg", 0.258, 0.8532, 0.8942], ["Mg", 0.6886, 0.7838, 0.8119], ["O", 0.0366, 0.1859, 0.7588], ["O", 0.9795, 0.9928, 0.812], ["O", 0.437, 0.4722, 0.5683], ["Mg", 0.0623, 0.9789, 0.8573], ["O", 0.2671, 0.8653, 0.5052], ["O", 0.1372, 0.4722, 0.948], ["Mg", 0.4374, 0.7614, 0.758], ["Mg", 0.45, 0.0496, 0.8829], ["O", 0.3552, 0.8511, 0.7992], ["O", 0.5359, 0.5737, 0.9086], ["Mg", 0.9824, 0.9275, 0.6952], ["Mg", 0.5486, 0.6692, 0.5159], ["Mg", 0.7672, 0.2874, 0.8434], ["Mg", 0.9251, 0.1718, 0.7192], ["Mg", 0.9038, 0.1813, 0.8999], ["Mg", 0.6145, 0.8575, 0.9094], ["O", 0.8116, 0.4623, 0.5589], ["O", 0.4876, 0.9493, 0.6419], ["O", 0.7173, 0.3499, 0.6683], ["O", 0.2446, 0.582, 0.8206], ["O", 0.9741, 0.795, 0.7638], ["O", 0.6286, 0.8177, 0.5144], ["Mg", 0.0071, 0.5245, 0.972], ["Mg", 0.3335, 0.3334, 0.8447], ["Mg", 0.5202, 0.5739, 0.6031], ["Mg", 0.3666, 0.107, 0.7243], ["O", 0.3885, 0.6632, 0.5118], ["O", 0.1344, 0.6297, 0.47], ["O", 0.2788, 0.0866, 0.6446], ["O", 0.832, 0.8131, 0.8305], ["O", 0.5926, 0.0081, 0.8953], ["Mg", 0.1012, 0.5139, 0.8232], ["O", 0.8317, 0.6952, 0.5959], ["Mg", 0.7572, 0.3214, 0.5396], ["Mg", 0.9291, 0.6394, 0.6558], ["Mg", 0.823, 0.5175, 0.5046], ["O", 0.6144, 0.0103, 0.7246], ["Mg", 0.548, 0.9403, 0.5358], ["O", 0.9176, 0.2455, 0.8306], ["O", 0.6329, 0.2072, 0.8319], ["Mg", 0.9365, 0.9496, 0.5434], ["O", 0.0988, 0.6413, 0.9898], ["Mg", 0.0976, 0.5345, 0.5116], ["O", 0.1044, 0.4093, 0.6793], ["Mg", 0.7809, 0.3915, 0.6135], ["Mg", 0.6525, 0.0536, 0.8407], ["O", 0.6081, 0.284, 0.5419], ["Mg", 0.1049, 0.6942, 0.5847], ["O", 0.4455, 0.3337, 0.8093], ["Mg", 0.6619, 0.5671, 0.9409], ["Mg", 0.5957, 0.329, 0.7982], ["Mg", 0.5343, 0.4121, 0.5282], ["O", 0.0229, 0.6333, 0.7078], ["Mg", 0.3836, 0.2714, 0.9221], ["O", 0.68, 0.1096, 0.637], ["Mg", 0.9659, 0.0957, 0.6235], ["O", 0.8102, 0.2582, 0.5874], ["O", 0.8763, 0.9874, 0.5934], ["Mg", 0.4413, 0.6991, 0.9177], ["O", 0.4914, 0.0131, 0.829], ["Mg", 0.2528, 0.8987, 0.7537], ["O", 0.2514, 0.2763, 0.5889], ["O", 0.0429, 0.4419, 0.7812], ["O", 0.4767, 0.1583, 0.6893], ["Mg", 0.1016, 0.7519, 0.7366], ["O", 0.2321, 0.2304, 0.9241], ["O", 0.6313, 0.1368, 0.466], ["O", 0.8562, 0.6064, 0.7597], ["O", 0.7897, 0.2916, 0.8996], ["Mg", 0.4237, 0.4858, 0.9297], ["O", 0.9071, 0.4127, 0.9904], ["O", 0.7459, 0.6613, 0.9096], ["O", 0.9948, 0.8765, 0.8923], ["O", 0.2398, 0.1773, 0.5076], ["Mg", 0.1616, 0.8901, 0.5478], ["Mg", 0.5713, 0.3797, 0.6508], ["O", 0.9237, 0.5285, 0.9211], ["O", 0.6256, 0.0613, 0.5597], ["Mg", 0.7244, 0.0372, 0.9199], ["O", 0.0453, 0.9834, 0.6482], ["Mg", 0.0371, 0.8917, 0.9452], ["O", 0.3006, 0.9991, 0.8798], ["O", 0.757, 0.0179, 0.7987], ["O", 0.7499, 0.1897, 0.7233], ["O", 0.9858, 0.6263, 0.845], ["Mg", 0.3019, 0.7214, 0.6304], ["Mg", 0.1853, 0.1796, 0.7796], ["O", 0.2017, 0.0259, 0.7852], ["O", 0.0604, 0.6172, 0.6285], ["Mg", 0.7341, 0.5766, 0.5821], ["O", 0.4964, 0.4971, 0.6761], ["O", 0.8802, 0.8929, 0.4934], ["Mg", 0.7358, 0.3491, 0.7315], ["O", 0.027, 0.2728, 0.5207], ["O", 0.3295, 0.6071, 0.9409], ["O", 0.4165, 0.4068, 0.4864], ["O", 0.3754, 0.3879, 0.9717], ["O", 0.2375, 0.7551, 0.5796], ["Mg", 0.9219, 0.7077, 0.5481], ["Mg", 0.1541, 0.329, 0.5503], ["O", 0.1682, 0.8515, 0.8456], ["Mg", 0.7369, 0.5099, 0.6721], ["Mg", 0.3475, 0.472, 0.6819], ["O", 0.5249, 0.7907, 0.9491], ["O", 0.3319, 0.4224, 0.8907], ["Mg", 0.102, 0.1564, 0.9368], ["O", 0.2733, 0.2216, 0.7372], ["O", 0.5622, 0.3329, 0.7421], ["O", 0.201, 0.8427, 0.9471], ["O", 0.0921, 0.0279, 0.964], ["Mg", 0.7676, 0.205, 0.665], ["Mg", 0.9677, 0.5106, 0.7403], ["Mg", 0.4542, 0.65, 0.6847], ["Mg", 0.9541, 0.3636, 0.6733], ["Mg", 0.4143, 0.8834, 0.6832], ["O", 0.2834, 0.6068, 0.6702], ["Mg", 0.9669, 0.8777, 0.6183], ["O", 0.7524, 0.7953, 0.7488], ["Mg", 0.8733, 0.903, 0.7857], ["Mg", 0.5795, 0.1795, 0.7303], ["O", 0.2155, 0.436, 0.5178], ["O", 0.4464, 0.8749, 0.5692], ["O", 0.0199, 0.826, 0.5676], ["O", 0.6823, 0.657, 0.9866], ["Mg", 0.4907, 0.9896, 0.7719], ["O", 0.0264, 0.5999, 0.5526], ["Mg", 0.9807, 0.5094, 0.5954], ["O", 0.7436, 0.3716, 0.796], ["O", 0.5218, 0.2619, 0.9474], ["O", 0.2409, 0.7273, 0.7579], ["Mg", 0.8487, 0.8979, 0.8776], ["Mg", 0.4002, 0.304, 0.7566], ["Mg", 0.243, 0.1466, 0.8759], ["Mg", 0.3472, 0.5166, 0.5233], ["O", 0.4646, 0.1453, 0.7675], ["O", 0.2528, 0.007, 0.5666], ["Mg", 0.9569, 0.3408, 0.4797], ["Mg", 0.6335, 0.6409, 0.8707], ["O", 0.6554, 0.4932, 0.6203], ["Mg", 0.9052, 0.6963, 0.8027], ["O", 0.0667, 0.1298, 0.8813], ["Mg", 0.0598, 0.7537, 0.867], ["O", 0.8832, 0.4821, 0.6429], ["O", 0.1501, 0.6584, 0.896], ["Mg", 0.7546, 0.0476, 0.7442], ["Mg", 0.1683, 0.3505, 0.6306], ["O", 0.3172, 0.435, 0.7359], ["O", 0.7119, 0.4284, 0.9557], ["Mg", 0.3809, 0.3528, 0.5964], ["Mg", 0.8757, 0.0949, 0.824], ["Mg", 0.5698, 0.0487, 0.6689], ["Mg", 0.6163, 0.1938, 0.593], ["O", 0.7591, 0.8869, 0.9256]]}, "structure_after_r2scan": {"lattice_angstrom": [[12.697, 0.0, 0.0], [0.0, 12.697, 0.0], [0.0, 0.0, 34.847]], "sites_fractional": [["Ga", 0.985, 0.9383, 0.4637], ["In", 0.2679, 0.2889, 0.4723], ["Ga", 0.024, 0.5436, 0.4384], ["In", 0.2521, 0.7227, 0.4628], ["Ga", 0.5145, 0.0342, 0.4473], ["In", 0.7304, 0.232, 0.4442], ["Ga", 0.4982, 0.4713, 0.452], ["In", 0.7505, 0.7765, 0.473], ["Sb", 0.1257, 0.372, 0.4109], ["Sb", 0.3713, 0.1475, 0.4114], ["Sb", 0.1206, 0.8567, 0.4128], ["Sb", 0.3938, 0.6242, 0.412], ["Sb", 0.6136, 0.3703, 0.4015], ["Sb", 0.9024, 0.1151, 0.416], ["Sb", 0.6186, 0.8734, 0.4137], ["Sb", 0.8712, 0.6541, 0.4094], ["Ga", 0.0031, 0.2478, 0.3656], ["In", 0.247, 0.0018, 0.3682], ["Ga", 0.001, 0.7543, 0.3627], ["In", 0.2562, 0.5038, 0.3654], ["Ga", 0.4925, 0.2441, 0.3613], ["In", 0.754, 0.0008, 0.3677], ["Ga", 0.5043, 0.7522, 0.3651], ["In", 0.7566, 0.5081, 0.3647], ["Sb", 0.1164, 0.125, 0.3188], ["Sb", 0.3836, 0.375, 0.3188], ["Sb", 0.1164, 0.625, 0.3188], ["Sb", 0.3836, 0.875, 0.3188], ["Sb", 0.6164, 0.125, 0.3188], ["Sb", 0.8836, 0.375, 0.3188], ["Sb", 0.6164, 0.625, 0.3188], ["Sb", 0.8836, 0.875, 0.3188], ["Ga", 0.0, 0.0, 0.2733], ["In", 0.25, 0.25, 0.2733], ["Ga", 0.0, 0.5, 0.2733], ["In", 0.25, 0.75, 0.2733], ["Ga", 0.5, 0.0, 0.2733], ["In", 0.75, 0.25, 0.2733], ["Ga", 0.5, 0.5, 0.2733], ["In", 0.75, 0.75, 0.2733], ["Sb", 0.1164, 0.375, 0.2277], ["Sb", 0.3836, 0.125, 0.2277], ["Sb", 0.1164, 0.875, 0.2277], ["Sb", 0.3836, 0.625, 0.2277], ["Sb", 0.6164, 0.375, 0.2277], ["Sb", 0.8836, 0.125, 0.2277], ["Sb", 0.6164, 0.875, 0.2277], ["Sb", 0.8836, 0.625, 0.2277], ["Ga", 0.0, 0.25, 0.1822], ["In", 0.25, 0.0, 0.1822], ["Ga", 0.0, 0.75, 0.1822], ["In", 0.25, 0.5, 0.1822], ["Ga", 0.5, 0.25, 0.1822], ["In", 0.75, 0.0, 0.1822], ["Ga", 0.5, 0.75, 0.1822], ["In", 0.75, 0.5, 0.1822], ["Sb", 0.1164, 0.125, 0.1366], ["Sb", 0.3836, 0.375, 0.1366], ["Sb", 0.1164, 0.625, 0.1366], ["Sb", 0.3836, 0.875, 0.1366], ["Sb", 0.6164, 0.125, 0.1366], ["Sb", 0.8836, 0.375, 0.1366], ["Sb", 0.6164, 0.625, 0.1366], ["Sb", 0.8836, 0.875, 0.1366], ["Ga", 0.0072, 0.9957, 0.093], ["In", 0.2566, 0.2381, 0.0877], ["Ga", 0.0086, 0.4915, 0.0923], ["In", 0.2657, 0.7365, 0.0899], ["Ga", 0.4926, 0.0054, 0.0871], ["In", 0.7509, 0.2465, 0.0914], ["Ga", 0.4961, 0.5021, 0.0904], ["In", 0.7454, 0.7568, 0.0913], ["Sb", 0.126, 0.3722, 0.0438], ["Sb", 0.3694, 0.11, 0.0322], ["Sb", 0.1162, 0.8599, 0.0514], ["Sb", 0.3961, 0.6192, 0.037], ["Sb", 0.6012, 0.3626, 0.0475], ["Sb", 0.9025, 0.1331, 0.047], ["Sb", 0.6201, 0.8834, 0.0411], ["Sb", 0.8762, 0.6119, 0.054], ["Ga", 0.977, 0.2791, 0.9983], ["In", 0.2148, 0.9531, 0.9885], ["Ga", 0.0026, 0.7246, 0.0112], ["In", 0.2561, 0.4827, 0.9895], ["Ga", 0.4683, 0.278, 0.9947], ["In", 0.7503, 0.0363, 0.0047], ["Ga", 0.557, 0.7243, 0.9952], ["In", 0.7519, 0.4799, 0.0089], ["Mg", 0.6662, 0.2673, 0.9374], ["Mg", 0.9543, 0.2892, 0.7755], ["O", 0.1999, 0.2214, 0.8298], ["O", 0.961, 0.4727, 0.4808], ["Mg", 0.5186, 0.7997, 0.6115], ["Mg", 0.278, 0.5743, 0.8756], ["Mg", 0.3432, 0.9345, 0.6074], ["O", 0.7965, 0.3292, 0.4878], ["O", 0.596, 0.7729, 0.8555], ["O", 0.9137, 0.1806, 0.6628], ["Mg", 0.3415, 0.7585, 0.5423], ["O", 0.7428, 0.1256, 0.9543], ["Mg", 0.9523, 0.2418, 0.5733], ["O", 0.443, 0.5871, 0.75], ["Mg", 0.2748, 0.9408, 0.825], ["O", 0.2751, 0.8379, 0.6493], ["Mg", 0.4664, 0.8218, 0.8322], ["O", 0.5448, 0.8248, 0.7798], ["Mg", 0.2464, 0.7203, 0.8149], ["O", 0.0434, 0.1172, 0.5806], ["Mg", 0.1851, 0.357, 0.9101], ["Mg", 0.7501, 0.4878, 0.7863], ["O", 0.3108, 0.329, 0.6483], ["Mg", 0.5202, 0.4611, 0.7319], ["O", 0.3569, 0.7292, 0.8701], ["Mg", 0.6986, 0.7436, 0.5598], ["Mg", 0.4632, 0.155, 0.8214], ["O", 0.7952, 0.6574, 0.5144], ["O", 0.7473, 0.5683, 0.8326], ["O", 0.112, 0.8889, 0.7194], ["O", 0.6708, 0.8282, 0.6073], ["Mg", 0.0459, 0.9995, 0.7628], ["O", 0.9299, 0.7839, 0.9713], ["Mg", 0.878, 0.7076, 0.7223], ["Mg", 0.0551, 0.5212, 0.8945], ["O", 0.6003, 0.6286, 0.5667], ["O", 0.3604, 0.9392, 0.7267], ["Mg", 0.3068, 0.0074, 0.5124], ["Mg", 0.7616, 0.7472, 0.6412], ["O", 0.0449, 0.3512, 0.596], ["O", 0.4939, 0.757, 0.704], ["Mg", 0.8487, 0.5797, 0.8763], ["Mg", 0.2966, 0.5519, 0.7643], ["Mg", 0.1784, 0.9456, 0.667], ["Mg", 0.1236, 0.5448, 0.6725], ["Mg", 0.7909, 0.7391, 0.9516], ["Mg", 0.607, 0.8368, 0.7283], ["Mg", 0.8539, 0.3812, 0.9335], ["O", 0.8088, 0.0426, 0.8773], ["O", 0.582, 0.5074, 0.4936], ["Mg", 0.0525, 0.2416, 0.8504], ["Mg", 0.7115, 0.9768, 0.5982], ["Mg", 0.7035, 0.63, 0.7317], ["Mg", 0.166, 0.3386, 0.731], ["O", 0.4924, 0.2477, 0.615], ["Mg", 0.3726, 0.1839, 0.6477], ["O", 0.8893, 0.3447, 0.7263], ["O", 0.9009, 0.786, 0.6663], ["Mg", 0.091, 0.1159, 0.5232], ["O", 0.9696, 0.2335, 0.947], ["O", 0.6727, 0.4839, 0.7317], ["O", 0.896, 0.9881, 0.7328], ["O", 0.4615, 0.0168, 0.4984], ["O", 0.4452, 0.6695, 0.6279], ["O", 0.7672, 0.6336, 0.6804], ["O", 0.0897, 0.392, 0.8661], ["Mg", 0.1897, 0.6708, 0.9472], ["O", 0.3876, 0.1744, 0.8723], ["Mg", 0.1938, 0.1029, 0.5958], ["O", 0.0497, 0.974, 0.5103], ["Mg", 0.5728, 0.1263, 0.5161], ["Mg", 0.2476, 0.8301, 0.892], ["Mg", 0.6832, 0.8116, 0.8065], ["O", 0.0318, 0.1633, 0.7553], ["O", 0.972, 0.9754, 0.8112], ["O", 0.4275, 0.4488, 0.5663], ["Mg", 0.0589, 0.9591, 0.8558], ["O", 0.2594, 0.844, 0.5039], ["O", 0.1365, 0.4599, 0.9457], ["Mg", 0.4283, 0.7384, 0.7562], ["Mg", 0.4354, 0.0278, 0.8825], ["O", 0.3455, 0.8297, 0.7963], ["O", 0.5329, 0.5592, 0.9043], ["Mg", 0.971, 0.9032, 0.6946], ["Mg", 0.5413, 0.6468, 0.5154], ["Mg", 0.7614, 0.2667, 0.8415], ["Mg", 0.9128, 0.1448, 0.7185], ["Mg", 0.8641, 0.1575, 0.9133], ["Mg", 0.6086, 0.835, 0.9071], ["O", 0.807, 0.4428, 0.5593], ["O", 0.4752, 0.9268, 0.6403], ["O", 0.7043, 0.3238, 0.6687], ["O", 0.2367, 0.5617, 0.8197], ["O", 0.9644, 0.7649, 0.7639], ["O", 0.6218, 0.7949, 0.5134], ["Mg", 0.0065, 0.5108, 0.9703], ["Mg", 0.3231, 0.3123, 0.8436], ["Mg", 0.5095, 0.5488, 0.6015], ["Mg", 0.3491, 0.0917, 0.7219], ["O", 0.3817, 0.6407, 0.5103], ["O", 0.1274, 0.6123, 0.4685], ["O", 0.2662, 0.0657, 0.644], ["O", 0.8255, 0.791, 0.8299], ["O", 0.5776, 0.9853, 0.8944], ["Mg", 0.0973, 0.4856, 0.8193], ["O", 0.8227, 0.6713, 0.596], ["Mg", 0.7481, 0.3047, 0.5393], ["Mg", 0.9185, 0.6143, 0.6552], ["Mg", 0.8192, 0.4988, 0.5047], ["O", 0.6037, 0.9882, 0.7218], ["Mg", 0.5396, 0.9174, 0.534], ["O", 0.9093, 0.2238, 0.8256], ["O", 0.6224, 0.1824, 0.8308], ["Mg", 0.9292, 0.9291, 0.5425], ["O", 0.0933, 0.6297, 0.9883], ["Mg", 0.0897, 0.5158, 0.5096], ["O", 0.099, 0.3857, 0.6808], ["Mg", 0.7697, 0.3662, 0.6146], ["Mg", 0.6357, 0.0312, 0.8404], ["O", 0.601, 0.2625, 0.5397], ["Mg", 0.0955, 0.6694, 0.5835], ["O", 0.4345, 0.3102, 0.8082], ["Mg", 0.656, 0.5555, 0.9378], ["Mg", 0.5843, 0.3031, 0.7968], ["Mg", 0.5244, 0.3892, 0.5266], ["O", 0.0123, 0.6094, 0.7063], ["Mg", 0.3761, 0.2526, 0.9215], ["O", 0.6717, 0.0843, 0.6362], ["Mg", 0.9537, 0.0695, 0.6229], ["O", 0.7986, 0.236, 0.5862], ["O", 0.8652, 0.961, 0.5924], ["Mg", 0.4371, 0.6812, 0.9155], ["O", 0.4719, 0.9907, 0.8282], ["Mg", 0.2412, 0.8766, 0.7524], ["O", 0.2397, 0.2486, 0.5855], ["O", 0.0603, 0.4094, 0.7721], ["O", 0.4644, 0.1391, 0.6876], ["Mg", 0.0907, 0.7274, 0.7352], ["O", 0.2231, 0.2139, 0.9239], ["O", 0.6251, 0.1206, 0.4646], ["O", 0.847, 0.579, 0.7587], ["O", 0.7814, 0.2815, 0.8978], ["Mg", 0.4212, 0.4691, 0.9261], ["O", 0.9029, 0.403, 0.9895], ["O", 0.7441, 0.6494, 0.908], ["O", 0.9883, 0.8565, 0.8905], ["O", 0.2322, 0.1503, 0.5023], ["Mg", 0.153, 0.8678, 0.5461], ["Mg", 0.5563, 0.3533, 0.6506], ["O", 0.9232, 0.5128, 0.9203], ["O", 0.6186, 0.0375, 0.5581], ["Mg", 0.7066, 0.0153, 0.9187], ["O", 0.0338, 0.9579, 0.6474], ["Mg", 0.0314, 0.8742, 0.9434], ["O", 0.288, 0.9776, 0.8794], ["O", 0.7404, 0.9786, 0.7999], ["O", 0.7429, 0.163, 0.7241], ["O", 0.9834, 0.6001, 0.8433], ["Mg", 0.2906, 0.6963, 0.629], ["Mg", 0.1785, 0.155, 0.78], ["O", 0.1935, 0.0034, 0.7845], ["O", 0.0496, 0.5934, 0.6274], ["Mg", 0.7244, 0.5523, 0.5833], ["O", 0.4833, 0.4719, 0.6771], ["O", 0.8711, 0.8808, 0.4913], ["Mg", 0.7256, 0.3229, 0.7314], ["O", 0.0195, 0.2537, 0.5211], ["O", 0.3257, 0.5903, 0.9379], ["O", 0.4068, 0.3883, 0.4842], ["O", 0.3763, 0.3738, 0.9694], ["O", 0.2284, 0.729, 0.5774], ["Mg", 0.9127, 0.684, 0.5486], ["Mg", 0.1414, 0.3155, 0.5513], ["O", 0.1609, 0.8308, 0.8429], ["Mg", 0.7239, 0.4847, 0.6728], ["Mg", 0.3311, 0.442, 0.6824], ["O", 0.52, 0.7719, 0.9472], ["O", 0.3254, 0.4032, 0.8891], ["Mg", 0.091, 0.1393, 0.9351], ["O", 0.2574, 0.2091, 0.7374], ["O", 0.55, 0.3084, 0.7411], ["O", 0.195, 0.8274, 0.9457], ["O", 0.0808, 0.0114, 0.9632], ["Mg", 0.7557, 0.1795, 0.6656], ["Mg", 0.9594, 0.487, 0.7377], ["Mg", 0.4382, 0.6235, 0.6826], ["Mg", 0.948, 0.3383, 0.6723], ["Mg", 0.3989, 0.8624, 0.6813], ["O", 0.2737, 0.583, 0.67], ["Mg", 0.956, 0.8521, 0.6175], ["O", 0.7388, 0.7741, 0.7473], ["Mg", 0.8769, 0.8782, 0.7853], ["Mg", 0.5653, 0.155, 0.7294], ["O", 0.2057, 0.416, 0.517], ["O", 0.4375, 0.852, 0.5674], ["O", 0.0108, 0.8024, 0.5664], ["O", 0.6778, 0.6425, 0.9847], ["Mg", 0.4698, 0.966, 0.77], ["O", 0.0163, 0.5744, 0.5515], ["Mg", 0.969, 0.4839, 0.5949], ["O", 0.7315, 0.3429, 0.7932], ["O", 0.518, 0.2404, 0.9466], ["O", 0.2298, 0.7037, 0.7563], ["Mg", 0.8408, 0.876, 0.8776], ["Mg", 0.3869, 0.2851, 0.7553], ["Mg", 0.2318, 0.1264, 0.8758], ["Mg", 0.3381, 0.4959, 0.522], ["O", 0.4492, 0.1218, 0.7661], ["O", 0.2437, 0.9854, 0.5648], ["Mg", 0.9483, 0.3202, 0.4799], ["Mg", 0.6397, 0.6295, 0.8657], ["O", 0.6439, 0.4678, 0.6201], ["Mg", 0.8853, 0.6661, 0.8036], ["O", 0.0683, 0.1045, 0.88], ["Mg", 0.0506, 0.7345, 0.8636], ["O", 0.8725, 0.4569, 0.6433], ["O", 0.1462, 0.6467, 0.8942], ["Mg", 0.7423, 0.0191, 0.7446], ["Mg", 0.164, 0.3218, 0.6324], ["O", 0.3015, 0.4169, 0.7371], ["O", 0.707, 0.4173, 0.9538], ["Mg", 0.3711, 0.3285, 0.5946], ["Mg", 0.8652, 0.0721, 0.8255], ["Mg", 0.5563, 0.0282, 0.6668], ["Mg", 0.6136, 0.1715, 0.5914], ["O", 0.7498, 0.8702, 0.9257]]}, "definitions": "The barrier for holes is the channel's valence edge less the insulator's, and that for electrons is the insulator's conduction edge less the channel's. By our own rule, the glass's valence edge passes over one filled level for every 20 anions, which in oxides usually puts it 0.2 to 0.7 eV under the highest, and with nitrogen can put it further. Its conduction edge passes over up to as many empty levels that are spread over fewer than ten atoms.", "notes_on_the_results": {"caveats": ["The channel has next to no gap in this calculation, and any that the real one has would lower the barrier for electrons."]}, "run_times": ["r²SCAN and HSE06 on the channel's crystal in our DFT code (8 atoms): 296 s on 16 vCPUs (Intel Xeon).", "melt, quench and vibrations of the glass with PET-MAD, 6 runs (132 atoms): 2,167 to 2,276 s each on 4 vCPUs (AMD EPYC).", "r²SCAN relaxation of the glass in our DFT code, 6 runs (132 atoms): 111 to 925 s each on 16 vCPUs (AMD EPYC, Intel Xeon).", "levels of the glass in our DFT code, once with HSE06 and twice with dielectric-dependent PBE0, 6 runs (132 atoms): 323 to 548 s each on 16 vCPUs (AMD EPYC).", "melt and quench of the insulator on the channel with PET-MAD, 10 runs (314 atoms): 749 to 1,890 s each on 16 vCPUs (AMD EPYC, Intel Xeon).", "r²SCAN relaxation of the stack in our DFT code, 10 runs (314 atoms): 381 to 1,408 s each on 16 vCPUs (AMD EPYC, Intel Xeon)."]}